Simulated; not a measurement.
{"formula": "AlSnO3", "space_group": "P-31m", "property": "phonon spectrum", "method": {"name": "harmonic phonons by finite displacements in r²SCAN", "program": "The DFT code for the forces and phonopy 4.13 for the interpolation, with our own scripts for the force constants and sums", "known_error": "In our tests of r²SCAN on insulators without moments, the highest optical frequency at Γ, without any longitudinal shift, was typically 1.3% from the measured one (91 crystals) and the entropy at 298 K 1.2% (62), with nine in ten within about 6 and 4%, but one soft polar mode was 30% too low."}, "notes": ["The force constants are from frozen waves at 8 distinct wavevectors, on a superlattice that is at least 16 Å across.", "The LO–TO splitting is from Born charges and ε∞ found by perturbation theory with r²SCAN.", "The optical frequencies at Γ are without the shift of the longitudinal modes.", "The sums over the modes are given whether or not the crystal survives to each temperature, and leave out anharmonicity and thermal expansion.", "An instability between the calculated wavevectors could be missed, as could a weak one to a uniform strain.", "The Debye temperature is that of a Debye spectrum with the same mean frequency, and can lie far from the usual one, which rests on the sound waves.", "The dispersion's lines are in the reciprocal axes of the conventional cell, and run from Γ up to the wave that doubles the primitive cell. A point with * is interpolated, which is least sure for the lowest branches, and can make a real mode imaginary. At ζ = 0 the longitudinal modes have their shift for that direction.", "The values leave out spin–orbit coupling.", "The remaining notes are on the crystal's structure and ground state.", "The gap in r²SCAN is typically 20 to 30% too narrow, by our tests."], "structure": {"cell": {"a": 4.969, "c": 6.459}, "sites": [["Al", "2c", "1/3", "2/3", 0], ["Sn", "2e", 0, 0, 0.2839], ["O", "6k", 0.3636, 0, 0.161]], "relaxed_in": "r²SCAN", "starting_structure": "a calculated one from the Alexandria database"}, "values": {"has_imaginary_modes": false, "highest_frequency_cm-1": 792, "optical_frequencies_at_gamma_cm-1": [144, 144, 149, 244, 261, 261, 279, 279, 305, 375, 375, 441, 455, 455, 501, 501, 524, 538, 538, 554, 599, 634, 634, 650, 742, 742, 769], "highest_longitudinal_frequency_at_gamma_cm-1": 787, "frequencies_at_zone_boundary_cm-1": {"A": [37, 37, 121, 141, 141, 178, 246, 273, 273, 273, 273, 306, 375, 375, 440, 455, 455, 498, 498, 539, 539, 545, 554, 599, 637, 637, 742, 742, 767, 788], "L": [83, 130, 131, 145, 145, 155, 195, 222, 275, 280, 311, 330, 391, 396, 422, 451, 459, 468, 469, 532, 550, 560, 587, 598, 630, 654, 682, 752, 771, 780], "M": [102, 102, 116, 145, 150, 150, 188, 220, 274, 290, 309, 330, 393, 403, 413, 457, 458, 466, 468, 522, 536, 564, 584, 600, 629, 645, 748, 749, 766, 775]}, "dispersion_cm-1": {"(ζ, 0, 0)": {"ζ = 0": [0, 0, 0, 144, 144, 149, 244, 261, 269, 279, 279, 305, 375, 381, 441, 455, 455, 501, 501, 524, 538, 554, 593, 599, 634, 650, 742, 742, 769, 783], "ζ = 1/4*": [52, 79, 122, 125, 147, 159, 219, 228, 272, 281, 300, 321, 378, 385, 433, 457, 462, 477, 501, 515, 538, 556, 590, 603, 632, 642, 742, 748, 766, 782], "ζ = 1/2": [102, 102, 116, 145, 150, 150, 188, 220, 274, 290, 309, 330, 393, 403, 413, 457, 458, 466, 468, 522, 536, 564, 584, 600, 629, 645, 748, 749, 766, 775]}, "(ζ, ζ, 0)": {"ζ = 0": [0, 0, 0, 144, 144, 149, 244, 261, 269, 279, 279, 305, 375, 381, 441, 455, 455, 501, 501, 524, 538, 554, 593, 599, 634, 650, 742, 742, 769, 783], "ζ = 1/3*": [113, 113, 113, 136, 136, 178, 178, 218, 231, 248, 365, 365, 401, 401, 416, 430, 444, 444, 519, 519, 524, 526, 604, 604, 638, 638, 726, 766, 766, 775], "ζ = 1/2": [102, 102, 116, 145, 150, 150, 188, 220, 274, 290, 309, 330, 393, 403, 413, 457, 458, 466, 468, 522, 536, 564, 584, 600, 629, 645, 748, 749, 766, 775]}, "(0, 0, ζ)": {"ζ = 0": [0, 0, 0, 144, 144, 217, 244, 261, 261, 279, 279, 305, 375, 375, 441, 455, 455, 501, 501, 538, 538, 539, 554, 599, 634, 634, 742, 742, 769, 787], "ζ = 1/4*": [29, 29, 74, 142, 142, 203, 245, 266, 266, 277, 277, 306, 375, 375, 441, 455, 455, 498, 498, 540, 540, 542, 554, 599, 635, 635, 742, 742, 768, 788], "ζ = 1/2": [37, 37, 121, 141, 141, 178, 246, 273, 273, 273, 273, 306, 375, 375, 440, 455, 455, 498, 498, 539, 539, 545, 554, 599, 637, 637, 742, 742, 767, 788]}}, "density_of_states": {"bin_width_cm-1": 40, "percent_of_modes": [0, 2, 6, 10, 4, 5, 5, 4, 4, 5, 6, 9, 5, 9, 4, 6, 4, 2, 5, 7]}, "mean_frequency_cm-1": 418, "mean_frequency_by_element_cm-1": {"Al": 425, "Sn": 188, "O": 492}, "debye_temperature_of_the_mean_frequency_K": 802, "widest_gap_cm-1": 22, "branch_groups": [{"branches": 12, "range_cm-1": [0, 365], "kinetic_energy_percent": {"Sn": 46, "O": 38, "Al": 16}}, {"branches": 12, "range_cm-1": [372, 607], "kinetic_energy_percent": {"O": 67, "Al": 31}}, {"branches": 6, "range_cm-1": [629, 792], "kinetic_energy_percent": {"O": 90}}], "zero_point_energy_meV_per_atom": 77.7, "vibrational_free_energy_meV_per_atom": {"50 K": 78, "100 K": 76, "200 K": 69, "298 K": 56, "600 K": -19, "1000 K": -172}, "vibrational_entropy_J_per_K_mol_atoms": {"50 K": 0.9, "100 K": 3.6, "200 K": 10.1, "298 K": 16.2, "600 K": 30.5, "1000 K": 42.5}, "isochoric_heat_capacity_J_per_K_mol_atoms": {"50 K": 2.2, "100 K": 6.1, "200 K": 13.1, "298 K": 17.6, "600 K": 22.6, "1000 K": 24.0}, "isochoric_specific_heat_at_298_K_J_per_g_K": 0.453, "mean_on_site_force_constant_N_per_m": {"Al": 323, "Sn": 381, "O": 264}, "rms_displacement_along_one_axis_at_298_K_Å": {"Al": 0.068, "Sn": 0.066, "O": 0.079}, "rms_displacement_along_one_axis_at_0_K_Å": {"Al": 0.043, "Sn": 0.032, "O": 0.053}, "rms_displacement_by_axis_at_298_K_Å": {"Al": {"c": 0.08, "perpendicular to c": 0.062}, "Sn": {"c": 0.063, "perpendicular to c": 0.068}, "O": {"c": 0.09, "perpendicular to c": 0.073}}}, "ground_state": {"method": "r²SCAN", "program": "dft", "energy_above_hull_meV_per_atom": 122, "magnetic_order": "none"}, "notes_on_the_results": {"notes": ["The zone's boundary is listed only where a wave doubles the cell. The softest mode there has 58% of its kinetic energy on Sn, 27% on O and 15% on Al, and moves the atoms mostly perpendicular to c."]}, "run_times": {"this_property": ["r²SCAN single point, 9 runs (10 atoms, 192 k-points): 8 to 22 s each on 4 vCPUs (AMD EPYC), summing to 2.5 min.", "r²SCAN single point, 52 runs: from 8 s (20 atoms, 96 k-points) to 45 s (60 atoms, 32 k-points) on 16 vCPUs (AMD EPYC), summing to 20 min.", "r²SCAN DFPT permittivity and Born charges with their ground state (10 atoms, 150 k-points, further k-points of its own for the field's response): 15 s on 16 vCPUs (AMD EPYC).", "phonopy, phonon spectrum and thermal properties from given force constants (10 atoms): 3 s on 4 vCPUs (AMD EPYC).", "phonopy, phonon density of states from given force constants (10 atoms): 2 s on 4 vCPUs (AMD EPYC).", "phonopy, phonon dispersion from given force constants (10 atoms): 2 s on 4 vCPUs (AMD EPYC).", "Together these used 5.7 vCPU-hours."]}}